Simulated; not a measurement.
{"formula": "AgBiS2", "space_group": "R-3m", "property": "point defect", "of": {"defect": "Bi vacancy"}, "method": {"name": "HSE06 supercell at one k-point, with the atoms held where r²SCAN left them after a search in PBEsol, and corrected for its size", "program": "VASP 6.6.1, with our DFT code for the band gap and the permittivities, our DFT code for the step to the valence-band top, and pydefect 0.10.1 for the correction", "known_error": "This sort of defect wasn't checked systematically, but donors' levels deeper than 0.1 eV were 0.3 eV from measured ones on average, and anion vacancies' 0.5 eV. Any check of this hybrid's levels against measurement, here or in the notes, used r²SCAN's step from the supercell's highest filled level to the valence-band top. None was repeated with the hybrid's own step, which is used here. That step is calculated in our DFT code, and is taken to be the same in VASP."}, "notes": ["Charges from +1 to −3 were calculated, in a supercell of 48 atoms whose images lie 10.5 Å apart. There, at one mean-value k-point, away from Γ, VASP relaxed 22 defect structures with PBEsol, and then, with r²SCAN, the best at each charge that the defect held. A relaxation stops, often at its first step in the second functional, once it is predicted to gain under 4 meV more in the first or 8 meV in the second, and that gain is counted. One that runs out of steps may have up to 50 meV left. The size correction (after Kumagai and Oba) uses a static permittivity of 34 to 116 by axis.", "Only the nearest neighbours are listed, so longer bonds may be left out.", "The remaining notes are on the crystal's structure and ground state.", "A measured crystal that otherwise matches it is reported with a distortion to a lower symmetry, which the calculated one lacks.", "A real form can lie above another if it is made at high pressure or temperature. DFT can also misrank two forms, as r²SCAN puts rutile above anatase, and hcp Co above bcc.", "r²SCAN puts Cu's and Ag's filled d levels too high, so such a compound's gap is typically 0.6 to 1.1 eV too narrow, and can close.", "With spin–orbit coupling a gap in r²SCAN is usually too narrow, so it needn't be nearer the real one than the gap without."], "caution": "Some of these results are doubtful; see the notes after them.", "structure": {"cell": {"a": 4.027, "c": 19.014}, "sites": [["Ag", "3a", 0, 0, 0], ["Bi", "3b", 0, 0, 0.5], ["S", "6c", 0, 0, 0.2524]], "relaxed_in": "r²SCAN", "starting_structure": "a measured one from the Crystallography Open Database"}, "values": {"host_band_gap_eV": 1.11, "stable_charges": [1, -3], "transition_levels": [{"charges": "+1/-3", "above_valence_band_eV": 0.32, "below_conduction_band_eV": 0.79}]}, "ground_state": {"method": "r²SCAN", "program": "our DFT code", "energy_above_hull_meV_per_atom": 10, "magnetic_order": "none"}, "notes_on_the_results": {"notes": ["VASP then ran HSE06 on three of the defect's structures and on the perfect cell, with the atoms held. Those are the states that were stable in r²SCAN or might become so, and the hybrid hasn't tested any other charge. The valence-band top is the perfect cell's highest level, moved by HSE06's own step from its k-point to the true top, and the gap of 1.1 eV is HSE06's by our DFT code. These values leave out spin–orbit coupling, which narrows the ground state's gap by 0.42 eV. The step from the perfect cell's highest filled level to the valence-band top is 0.43 eV, by two HSE06 runs in our DFT code on r²SCAN's structures: the perfect supercell at its one k-point, and the crystal's own cell on a k-mesh. Having only one k-point shifts that level, usually downwards through the exact exchange, and counting the step from it cancels that error.", "A hybrid can put a charge's structures and spins in another order than r²SCAN does, and tends to favour bonds between anions. So any other one that r²SCAN had relaxed was to be repeated too, if by r²SCAN's differences of energy it would come within 0.2 eV of being stable in HSE06, or within 0.8 eV where it has more such bonds than r²SCAN's choice. None came so near.", "As the Fermi level rises through the gap, the defect's charge goes from +1 to −3. (+1/−3) lies 0.32 eV above the valence-band top and 0.79 eV below the conduction-band bottom. It takes more than one electron at once (negative U), and there the charge 0 lies 0.64 eV higher by a hydrogen-like estimate, −1 lies 0.33 eV higher and −2 lies 0.31 eV higher by a hydrogen-like estimate.", "Counting from the valence-band top, the study from r²SCAN's energies, in the same gap, has (+1/−3) at 0.24 eV.", "At a charge of −3, its 6 nearest S (at first 2.84 Å away) move about 0.1 Å outwards. At a charge of +1, one S atom nearby moves 2.6 Å, into the empty site, and then has 2 S at 2.09 Å.", "At a charge of +1 at least one starting structure didn't settle, or rearranged the whole cell, and is left out. At a charge of −1 or above, the vacancy's holes can bond the anions around it in many ways. So further starting structures brought those anions together, or moved one towards the empty site. The most promising new structures, if any, were also relaxed in r²SCAN, and count where it finds them clearly lower. A still lower one isn't ruled out.", "The remaining notes are on the crystal's structure and ground state.", "The crystal's relaxation began in space group P-3m1 with 12 atoms in the primitive cell, and ended within 0.03 Å of the higher symmetry of space group R-3m.", "The crystal lies 10 meV per atom above another structure of this formula, one from our own calculations in space group P3_121."]}, "run_times": {"this_property": ["Our DFT code, r²SCAN single point (4 atoms, 108 k-points): 5 s on 4 vCPUs (AMD EPYC).", "Our DFT code, HSE06 single point with band energies (4 atoms, 196 k-points, bands at 6 k-points): 70 s on 16 vCPUs (AMD EPYC).", "Our DFT code, HSE06 single point (4 atoms, 196 k-points): 15 s on 16 vCPUs (AMD EPYC).", "Our DFT code, r²SCAN single point with band energies (4 atoms, 196 k-points, bands at 4 k-points): 6 s on 4 vCPUs (AMD EPYC).", "Our DFT code, r²SCAN DFPT Γ-point phonons, permittivity and Born charges with their ground state (4 atoms, 196 k-points, 784-point k-mesh for the density and further k-points of its own for the field's response): 71 s on 4 vCPUs (AMD EPYC).", "Our DFT code, r²SCAN DFPT Γ-point phonons with their ground state (4 atoms, 864 k-points): 16 s on 16 vCPUs (AMD EPYC).", "pydefect, finite-size charge corrections, 26 runs: 2 s each on 4 vCPUs (Intel Xeon), summing to 52 s.", "Our DFT code, HSE06 single point of the perfect supercell for the step to the valence-band top (48 atoms, 1 k-point): 28 s on 16 vCPUs (Intel Xeon).", "Our DFT code, HSE06 single point with band edges for the step to the valence-band top (4 atoms, 196 k-points): 15 s on 16 vCPUs (Intel Xeon).", "Its runs, timed or not, include those on the perfect crystal, and the semilocal search for the defect's structures."]}}